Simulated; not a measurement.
{"material": "amorphous SiO₂/largely crystalline HfO₂ with an oxide layer of 50% La and 50% Li", "family": "dipole layers between amorphous silica and largely crystalline hafnia", "design": {"dopant": "La", "codopant": "Li", "share": 50}, "added_cations_1e14_per_cm2": {"La": 3.63, "Li": 3.63}, "method": "Learned potentials made this structure. NEP89 quenched the two films, and PET-MAD relaxed them, and then, with every mass set to 25 u, melted the middle of the stack at 5000 K, held it at 3200 K for 4.5 ps, cooled it to 1400 K in 9 ps and then to 100 K, and relaxed it. r²SCAN at 500 eV (PAW, Γ point, dipole correction) then relaxed it for up to 12 steps, towards 0.12 eV/Å. Atoms tagged 0 stayed where the potentials put them, and those tagged 2 moved as one body. The undoped stacks' and crystalline oxides' values were calculated beforehand in the DFT code, with the same PAW files. A threshold shift is the vacuum step of a blank, which is the same stack with a layer of HfO₂, less this stack's.", "check_against_measurements": "This method missed its check: for six elements, differences between mean shifts were 0.32 V off, where 0.25 was allowed and predicting no change gives 0.44. That supports a large change's direction, and not its size. The other quantities are unchecked. No measured shift was compared for Li.", "limits": "There is no silicon channel, gate metal or fixed charge, and the layer was put at the interface by hand. The potentials have no explicit long-range electrostatics. PET-MAD's energies favour large dipoles more than r²SCAN's do, so it probably exaggerates differences between layers. The slab's free faces can set its gap. The melt's height is fixed by an assumed volume for each oxide, which the added thickness mostly repeats.", "note": "This is one small glass. Its step scatters from glass to glass by 0.6 to 1.2 V, depending on the layer, so only the mean of many is a prediction. A state's shares are as the DFT code divides it among the atoms, and another division would give other shares.", "zero_of_the_shifts": "The blank only adds HfO₂ to HfO₂, which should shift nothing, yet its vacuum step lies 0.26 ± 0.05 V from that of the stack with no layer, for an unknown cause. So the zero of these shifts is unsure by about that much, and those from the blank were mostly more negative than the measured ones.", "threshold_shift_of_all_cells_V": {"mean": -0.989, "standard_error": 0.079, "cells": 128, "mean_from_the_stack_with_no_layer": -0.724}, "r2SCAN": {"vacuum_step_hafnia_less_silica_eV": -0.1, "slab_gap_eV": 4.228, "highest_filled_state_shares": {"O": 0.95, "Si": 0.0, "Hf": 0.05, "La": 0.0, "Li": 0.0}, "lowest_empty_state_shares": {"O": 0.62, "Si": 0.17, "Hf": 0.07, "La": 0.1, "Li": 0.03}, "threshold_shift_V": -1.401, "largest_force_left_eV_per_angstrom": 0.116, "dopants": {"La": {"effective_coordination_number": 5.29, "oxygen_bond_angstrom": 2.444, "share_of_its_oxygens_on_Si": 0.42, "share_of_its_oxygens_on_Hf": 0.74}, "Li": {"effective_coordination_number": 3.16, "oxygen_bond_angstrom": 1.935, "share_of_its_oxygens_on_Si": 0.54, "share_of_its_oxygens_on_Hf": 0.54}}, "Si_O_Si_bridges": 43, "oxygens_on_one_Si": 11, "O_O_bonds": 0}, "structure_from_the_learned_potentials": {"cell_angstrom": [10.5, 10.5, 28.0], "elements": "O Si O O O O Si O O O Si O O O Si O O Si O Si O Si O O O Si O Si Si O Si Si O O O O Si O O O O O Si O O O O O Si Si Si Si O O O O O O O O Si O O Si Si Si O O Si O Si O O Hf O Hf Hf Hf Hf O Hf O Hf Hf O O Hf O Hf O Hf O Hf O O Hf O O O Hf O Hf O O O O O O O O O O Hf O O O O O O O O O O O Hf Hf Hf O Hf O O Hf O O O O Hf O Hf O Hf O O O La Li Li O O O La La La O O Li Li O O O", "tags": "0101000010011010010001010111010000100011110111101101010110111110100100111122112212211212121122221111122122211221212221111222122111121211122221211111111111111111", "positions_angstrom": [[2.121, 7.28, 5.132], [6.668, 8.828, 9.794], [10.264, 1.556, 7.867], [7.214, 0.437, 12.659], [2.691, 8.242, 7.621], [8.355, 8.876, 6.686], [4.831, 10.38, 6.015], [0.05, 10.174, 5.906], [9.998, 3.656, 11.587], [6.27, 8.581, 8.254], [0.687, 0.964, 6.643], [2.902, 8.035, 11.657], [1.101, 2.277, 9.993], [10.127, 7.461, 5.503], [1.348, 8.074, 11.17], [0.096, 8.623, 7.919], [5.405, 4.219, 6.282], [5.742, 4.815, 9.906], [1.073, 3.748, 7.472], [0.381, 2.865, 8.626], [3.674, 9.359, 5.437], [8.632, 3.718, 10.424], [3.021, 3.514, 5.608], [5.658, 1.448, 10.697], [0.8, 4.905, 5.148], [8.464, 3.167, 15.372], [7.922, 1.683, 15.824], [0.907, 2.936, 11.533], [0.868, 6.426, 5.715], [7.055, 3.917, 9.737], [1.425, 3.586, 5.896], [3.498, 0.993, 8.238], [4.831, 1.484, 5.541], [4.603, 10.494, 7.608], [7.459, 10.218, 10.132], [6.742, 6.724, 6.524], [9.913, 8.779, 6.456], [4.023, 2.496, 7.84], [3.311, 0.763, 9.815], [7.374, 3.95, 14.513], [1.282, 1.21, 15.315], [8.652, 5.351, 10.938], [6.857, 8.356, 6.768], [4.424, 4.133, 10.556], [0.305, 7.351, 12.142], [9.592, 3.708, 9.09], [7.848, 7.736, 10.119], [1.055, 6.288, 7.334], [3.629, 3.841, 11.938], [7.627, 6.542, 11.201], [1.317, 7.613, 8.224], [0.82, 2.418, 14.354], [0.813, 2.128, 5.493], [0.759, 9.568, 10.948], [2.126, 0.716, 7.386], [4.764, 7.986, 13.468], [4.085, 10.275, 12.172], [6.137, 9.443, 5.772], [8.266, 2.121, 10.857], [1.407, 7.242, 9.756], [4.337, 8.644, 12.061], [0.99, 1.852, 12.767], [3.65, 2.206, 12.132], [5.452, 5.758, 6.895], [7.151, 1.003, 11.158], [3.242, 7.932, 6.104], [4.287, 6.706, 6.288], [5.417, 8.608, 10.806], [4.372, 2.923, 6.297], [5.309, 5.519, 8.501], [4.188, 1.03, 11.171], [1.83, 3.655, 14.491], [4.331, 6.094, 15.496], [5.87, 8.931, 18.618], [2.533, 3.455, 20.847], [4.284, 4.869, 21.333], [3.546, 4.155, 15.316], [9.388, 3.301, 18.765], [4.283, 10.116, 21.347], [6.038, 5.981, 21.053], [7.652, 5.648, 17.416], [9.532, 3.452, 20.851], [0.783, 4.867, 21.333], [9.48, 7.812, 15.696], [0.575, 4.501, 18.915], [2.533, 0.729, 21.051], [9.813, 8.489, 18.849], [4.282, 8.743, 22.818], [1.474, 0.795, 17.344], [7.779, 3.494, 22.806], [4.543, 6.059, 17.796], [4.234, 4.512, 13.259], [9.534, 2.201, 22.435], [2.533, 8.703, 20.863], [4.28, 3.497, 22.804], [0.784, 10.115, 21.347], [7.703, 2.065, 18.745], [6.535, 7.004, 18.272], [4.248, 4.641, 19.188], [8.227, 0.583, 17.546], [5.094, 8.371, 16.744], [7.785, 4.867, 21.336], [0.783, 6.301, 22.864], [7.805, 7.19, 12.648], [4.284, 1.058, 22.863], [6.03, 3.457, 20.849], [6.031, 8.704, 20.863], [10.14, 1.626, 17.818], [8.022, 4.746, 19.195], [0.784, 1.057, 22.865], [0.786, 3.496, 22.804], [9.494, 9.41, 17.058], [2.534, 7.448, 22.442], [4.627, 2.577, 15.718], [7.789, 6.301, 22.867], [9.533, 0.724, 21.055], [6.036, 0.73, 21.053], [0.848, 9.935, 19.121], [8.906, 3.994, 16.765], [2.669, 4.664, 17.055], [6.296, 0.111, 17.253], [9.535, 5.979, 21.049], [9.532, 8.701, 20.862], [4.283, 6.302, 22.862], [3.649, 8.305, 15.559], [7.782, 10.115, 21.349], [6.034, 2.205, 22.434], [3.859, 10.117, 14.825], [2.67, 8.609, 18.762], [7.89, 9.623, 19.137], [7.817, 6.721, 15.599], [2.534, 2.206, 22.432], [4.25, 10.039, 19.21], [2.532, 5.981, 21.048], [1.012, 7.35, 18.989], [9.818, 2.922, 14.524], [1.1, 5.952, 17.471], [7.784, 1.056, 22.868], [9.535, 7.447, 22.442], [0.784, 8.742, 22.818], [6.035, 7.45, 22.444], [4.304, 7.511, 19.189], [7.779, 8.741, 22.82], [9.525, 9.166, 14.332], [6.22, 5.942, 14.005], [10.328, 5.569, 11.949], [2.402, 3.615, 18.893], [9.424, 6.831, 17.723], [2.371, 9.528, 16.923], [5.931, 4.63, 17.127], [9.187, 9.217, 12.249], [5.256, 2.605, 18.416], [5.775, 0.804, 14.844], [6.113, 5.932, 11.074], [2.038, 4.107, 11.663], [0.738, 0.286, 9.645], [2.495, 0.415, 13.902], [0.572, 6.667, 15.674], [2.819, 1.929, 18.042], [2.777, 7.136, 17.243]]}, "structure_after_r2SCAN": {"cell_angstrom": [10.5, 10.5, 28.0], "elements": "O Si O O O O Si O O O Si O O O Si O O Si O Si O Si O O O Si O Si Si O Si Si O O O O Si O O O O O Si O O O O O Si Si Si Si O O O O O O O O Si O O Si Si Si O O Si O Si O O Hf O Hf Hf Hf Hf O Hf O Hf Hf O O Hf O Hf O Hf O Hf O O Hf O O O Hf O Hf O O O O O O O O O O Hf O O O O O O O O O O O Hf Hf Hf O Hf O O Hf O O O O Hf O Hf O Hf O O O La Li Li O O O La La La O O Li Li O O O", "tags": "0101000010011010010001010111010000100011110111101101010110111110100100111122112212211212121122221111122122211221212221111222122111121211122221211111111111111111", "positions_angstrom": [[2.121, 7.28, 5.132], [6.73, 8.845, 9.771], [10.264, 1.556, 7.867], [7.186, 0.447, 12.615], [2.691, 8.242, 7.621], [8.355, 8.876, 6.686], [4.831, 10.38, 6.015], [0.05, 10.174, 5.906], [10.044, 3.675, 11.568], [6.27, 8.581, 8.254], [0.687, 0.964, 6.643], [3.018, 7.902, 11.646], [1.163, 2.347, 9.98], [10.127, 7.461, 5.503], [1.453, 8.01, 11.201], [0.096, 8.623, 7.919], [5.405, 4.219, 6.282], [5.78, 4.836, 9.901], [1.073, 3.748, 7.472], [0.381, 2.865, 8.626], [3.674, 9.359, 5.437], [8.659, 3.737, 10.421], [3.021, 3.514, 5.608], [5.67, 1.389, 10.594], [0.8, 4.905, 5.148], [8.63, 3.307, 15.287], [8.072, 1.835, 15.747], [0.975, 3.014, 11.513], [0.868, 6.426, 5.715], [7.091, 3.946, 9.713], [1.425, 3.586, 5.896], [3.498, 0.993, 8.238], [4.831, 1.484, 5.541], [4.603, 10.494, 7.608], [7.535, 10.229, 10.101], [6.742, 6.724, 6.524], [9.913, 8.779, 6.456], [4.023, 2.496, 7.84], [3.278, 0.776, 9.814], [7.579, 4.1, 14.394], [1.389, 1.246, 15.244], [8.686, 5.364, 10.935], [6.857, 8.356, 6.768], [4.48, 4.13, 10.542], [0.368, 7.317, 12.146], [9.599, 3.712, 9.078], [7.909, 7.739, 10.033], [1.055, 6.288, 7.334], [3.71, 3.866, 11.94], [7.678, 6.576, 11.145], [1.317, 7.613, 8.224], [0.966, 2.473, 14.302], [0.813, 2.128, 5.493], [0.941, 9.541, 11.036], [2.126, 0.716, 7.386], [4.888, 8.058, 13.442], [4.03, 10.245, 12.082], [6.137, 9.443, 5.772], [8.264, 2.157, 10.875], [1.44, 7.242, 9.751], [4.403, 8.638, 12.03], [1.096, 1.899, 12.712], [3.743, 2.223, 12.123], [5.452, 5.758, 6.895], [7.168, 1.01, 11.118], [3.242, 7.932, 6.104], [4.287, 6.706, 6.288], [5.488, 8.634, 10.784], [4.372, 2.923, 6.297], [5.309, 5.519, 8.501], [4.219, 1.032, 11.155], [2.016, 3.672, 14.424], [4.446, 6.203, 15.442], [6.062, 9.099, 18.531], [2.725, 3.628, 20.755], [4.476, 5.043, 21.241], [3.688, 4.243, 15.289], [9.578, 3.473, 18.687], [4.475, 10.29, 21.254], [6.23, 6.155, 20.96], [7.863, 5.814, 17.324], [9.724, 3.625, 20.759], [0.975, 5.04, 21.241], [9.68, 7.985, 15.622], [0.75, 4.682, 18.849], [2.725, 0.903, 20.958], [10.006, 8.66, 18.764], [4.474, 8.916, 22.726], [1.626, 0.911, 17.288], [7.972, 3.667, 22.714], [4.771, 6.212, 17.72], [4.367, 4.545, 13.228], [9.726, 2.374, 22.343], [2.725, 8.877, 20.771], [4.472, 3.671, 22.712], [0.976, 10.288, 21.254], [7.889, 2.236, 18.67], [6.734, 7.188, 18.14], [4.441, 4.795, 19.076], [8.425, 0.763, 17.472], [5.255, 8.572, 16.626], [7.977, 5.04, 21.244], [0.975, 6.475, 22.772], [7.877, 7.273, 12.565], [4.476, 1.232, 22.771], [6.223, 3.63, 20.757], [6.223, 8.878, 20.771], [10.308, 1.792, 17.741], [8.214, 4.928, 19.1], [0.976, 1.23, 22.773], [0.978, 3.669, 22.712], [9.693, 9.584, 16.968], [2.726, 7.622, 22.35], [4.81, 2.702, 15.741], [7.981, 6.474, 22.774], [9.725, 0.897, 20.963], [6.228, 0.903, 20.96], [1.03, 10.107, 19.033], [9.084, 4.143, 16.669], [2.764, 4.77, 16.97], [6.48, 0.287, 17.194], [9.727, 6.153, 20.956], [9.724, 8.874, 20.769], [4.476, 6.476, 22.77], [3.767, 8.403, 15.506], [7.974, 10.288, 21.256], [6.226, 2.378, 22.341], [3.942, 10.205, 14.718], [2.873, 8.755, 18.696], [8.091, 9.795, 19.044], [8.035, 6.872, 15.5], [2.726, 2.379, 22.34], [4.44, 10.208, 19.115], [2.724, 6.155, 20.956], [1.197, 7.523, 18.915], [9.99, 3.043, 14.457], [1.28, 6.127, 17.406], [7.976, 1.229, 22.776], [9.727, 7.621, 22.35], [0.976, 8.916, 22.726], [6.227, 7.624, 22.352], [4.529, 7.681, 19.106], [7.971, 8.915, 22.728], [9.644, 9.319, 14.228], [6.358, 6.034, 14.007], [10.275, 5.576, 12.084], [2.575, 3.761, 18.778], [9.627, 6.996, 17.63], [2.52, 9.637, 16.855], [6.149, 4.818, 16.991], [9.283, 9.262, 12.156], [5.456, 2.734, 18.333], [5.869, 0.842, 14.867], [6.161, 5.975, 11.04], [2.124, 4.158, 11.656], [1.342, 0.386, 9.949], [2.548, 0.447, 13.818], [0.82, 6.91, 15.598], [2.956, 2.058, 17.958], [2.987, 7.254, 17.215]]}, "run_times": ["melt and quench of 2 cells with the learned potential PET-MAD, 64 runs (160 atoms): 3,018 to 5,734 s each on 4 vCPUs (AMD EPYC, Intel Xeon).", "r²SCAN relaxation, 128 runs (160 atoms): 147 to 932 s each on 16 vCPUs (AMD EPYC, Intel Xeon).", "HSE06 single point, 4 runs (160 atoms): 391 to 880 s each on 16 vCPUs (AMD EPYC, Intel Xeon)."]}